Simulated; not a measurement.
{"formula": "La2NiIr", "space_group": "P2_1/m", "property": "plasma frequency and Fermi velocity", "method": {"name": "r²SCAN", "program": "The DFT code and BoltzTraP2 26.3.1", "known_error": "In our tests on 28 metals, its plasma frequencies missed the measured ones by 13% in the median and were mostly too high, most of all in the magnets Fe and FeSn, at 1.7 and 2.6 times the measured."}, "notes": ["BoltzTraP2 interpolated the bands from 786 irreducible k-points. The sums over the Fermi surface are at 300 K, without spin–orbit coupling. The plasma frequency is Drude's, unscreened. All electrons are taken to have one mean free path λ, which isn't calculated. Correlations that make electrons heavier are left out."], "structure": {"cell": {"a": 5.998, "b": 4.177, "c": 7.938, "beta": 109.44}, "sites": [["La", "2e", 0.225, 0.25, 0.4333], ["La", "2e", 0.2271, 0.25, 0.9309], ["Ni", "2e", 0.651, 0.25, 0.7897], ["Ir", "2e", 0.6598, 0.25, 0.2872]], "relaxed_in": "r²SCAN", "starting_structure": "a calculated one from the Open Quantum Materials Database"}, "values": {"plasma_frequency_eV": 4.11, "rms_fermi_velocity_1e5_m_per_s": 5.3, "resistivity_times_mean_free_path_1e-16_ohm_m2": 16.0, "lowest_plasma_frequency_eV": 3.31, "highest_plasma_frequency_eV": 4.52, "resistivity_times_mean_free_path_along_best_axis_1e-16_ohm_m2": 13.6, "resistivity_times_mean_free_path_along_worst_axis_1e-16_ohm_m2": 24.1}, "ground_state": {"method": "r²SCAN", "program": "dft", "energy_above_hull_meV_per_atom": 12, "magnetic_order": "none"}, "notes_on_the_results": {"notes": ["The plasma frequency is 4.52 eV along b, 4.39 along c and 3.31 normal to the bc plane, with a root mean square of 4.11. On their own k-mesh, these sums have 0.54 states per eV and atom at the Fermi level.", "The resistivity times λ is 13.6 × 10⁻¹⁶ Ω m² along c, 13.8 along b and 24.1 normal to the bc plane, with a harmonic mean of 16.0."]}, "run_times": {"this_property": ["r²SCAN single point with band energies, 5 runs (8 atoms, 240 k-points): from 13 s (bands at 117 k-points) to 32 s (bands at 786 k-points) on 16 vCPUs (AMD EPYC), summing to 1.9 min.", "BoltzTraP2, band interpolation and Boltzmann transport, 3 runs (8 atoms): from 4 s (5 bands, 117 irreducible k-points) to 5 s (5 bands, 786 irreducible k-points) on 4 vCPUs (AMD EPYC), summing to 13 s.", "Together these used 31 vCPU-minutes."]}}